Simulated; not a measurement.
{"formula": "Lu2O3", "space_group": "Ia-3", "property": "relaxed structure and ground state", "method": {"name": "rVV10", "program": "VASP 6.6.1", "in_general": "The crystal is relaxed with density functional theory in VASP, a plane-wave PAW code, using rVV10, a nonlocal van der Waals functional, with spin. DFT starts from a learned potential's guess (PET-MAD or PET-OMat) where that lies near the starting structure, and from the starting structure too where the guess goes far. A few collinear magnetic orders are tried wherever a moment survives, and the relaxation keeps the starting symmetry unless such an order lowers it. All this is at 0 K, for perfectly ordered crystals, without zero-point energy, spin–orbit coupling or a Hubbard U. VASP gives the energies, forces and stresses, and our own optimiser moves the atoms and the cell, with the stress corrected for the finite cutoff."}, "values": {"volume_Å3_per_atom": 14.44, "density_g_per_cm3": 9.15, "formation_energy_eV_per_atom": -3.728, "band_gap_eV": 3.29, "least_direct_gap_eV": 3.29, "magnetic_order": "none"}, "structure": {"cell": {"a": 10.492}, "sites": [["Lu", "8a", 0, 0, 0], ["Lu", "24d", 0.2824, 0, 0.25], ["O", "48e", 0.0975, 0.142, 0.6296]], "relaxed_in": "rVV10", "starting_structure": "a published one from the Crystallography Open Database, whose coordinates are uncertain", "before_relaxation": {"space_group": "Ia-3", "cell": {"a": 10.396}, "sites": [["Lu", "8a", 0, 0, 0], ["Lu", "24d", 0.28, 0, 0.25], ["O", "48e", 0.105, 0.135, 0.63]]}}, "measured": ["Measured at an unlisted temperature: a = 10.396 Å (Bommer, Zeitschrift für anorganische und allgemeine Chemie 241, 273, 1939; COD 1537844). Cells that old were often given in kX units, and so may be 0.2% too short. The relaxed volume is 2.8% larger. Only the cell is compared, since that entry's coordinates are uncertain."], "notes_on_the_results": {"notes": ["Relaxed Lu₂O₃: space group Ia-3, 40 atoms in the primitive cell, 14.44 Å³ per atom, 9.15 g/cm³", "Neighbours: Lu1 has 6 O at 2.26 Å [LuO₆ octahedron, angles 80 to 100°]. Lu2 has 6 O (2 at 2.21, 2 at 2.24 and 2 at 2.32 Å). O has 4 Lu at 2.21 to 2.32 Å. The shortest Lu–Lu distance is 3.48 Å.", "Formation energy: −3.728 eV per atom, from hcp Lu (space group P6_3/mmc) and O₂ molecules.", "Magnetism: no moments survive from a start with parallel spins.", "Band gap (rVV10): 3.29 eV, direct, at Γ."]}, "run_times": {"this_calculation": ["The learned potential PET-MAD, first guess at the structure, which DFT may not use (40 atoms): 10 s on 4 vCPUs (Intel Xeon).", "VASP, rVV10 single point, 2 runs (40 atoms): 3.1 min (2×2×2 k-mesh, spin-polarised, light settings) and 10 min (32 k-points) on 32 vCPUs (AMD EPYC).", "The learned potential PET-OMat, finite-difference Hessian to precondition DFT's relaxation (40 atoms): 12 s on 4 vCPUs (Intel Xeon).", "VASP, rVV10 relaxation (40 atoms, 2×2×2 k-mesh, 9 steps): 13 min on 32 vCPUs (AMD EPYC).", "VASP, rVV10 single point with band energies (40 atoms, 3×3×3 k-mesh, bands at 27 k-points): 12 min on 32 vCPUs (AMD EPYC).", "Together these used 20 vCPU-hours."]}}